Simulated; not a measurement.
{"formula": "Cs3KCd2Pb2", "space_group": "Pm", "property": "effective masses", "method": {"name": "r²SCAN without spin–orbit coupling or phonons, as the bare bands' conductivity masses, averaged over each edge's carriers at 300 K", "program": "The DFT code and BoltzTraP2 26.3.1", "known_error": "In our tests against HSE06 with spin–orbit coupling, r²SCAN's mean masses were 8% off for the electrons of 12 semiconductors and 13% off for the holes of nine, which were mostly too light."}, "notes": ["A carrier's mass is the harmonic mean over directions.", "The distance to the next band is the least at one k-point, among the states within 0.1 eV of the edge.", "Spin–orbit coupling on its heavy atoms can change the masses markedly.", "Coordinates of k are in the reciprocal axes of the conventional cell.", "The remaining notes are on the crystal's structure and ground state.", "Without spin–orbit coupling, the gap in r²SCAN of a compound of Pb, Bi or Po can be far wider than the real one, as it is in PbTe and Bi₂Te₃.", "With spin–orbit coupling a gap in r²SCAN is usually too narrow, so it needn't be nearer the real one than the gap without."], "values": {"electron_mass_mₑ": 0.76, "electron_masses_by_direction_mₑ": {"along b": 0.47, "at 11° from [10−1]": 0.73, "at 7° from [101]": 2.1}, "electron_density_of_states_mass_mₑ": 0.97, "effective_density_of_conduction_states_at_300_K_per_cm3": 2.4e+19, "conduction_bottom_at": "Γ", "distance_to_the_next_conduction_band_eV": 0.19, "hole_mass_mₑ": 2.2, "hole_masses_by_direction_mₑ": {"at 10° from [10−1]": 1.4, "along b": 2.5, "at 14° from [101]": 4.1}, "hole_density_of_states_mass_mₑ": 6.6, "effective_density_of_valence_states_at_300_K_per_cm3": 4.2e+20, "valence_top_at": "near k = (0.32, 0, −0.55)", "distance_to_the_next_valence_band_eV": 0.13}, "structure": {"cell": {"a": 7.192, "b": 6.939, "c": 7.688, "beta": 107.03}, "sites": [["Cs", "1a", 0, 0, 0], ["Cs", "1a", 0.3559, 0, 0.6771], ["Cs", "1b", 0.0775, 0.5, 0.3552], ["K", "1b", 0.7339, 0.5, 0.6837], ["Cd", "2c", 0.5377, 0.2475, 0.1883], ["Pb", "1a", 0.7907, 0, 0.4464], ["Pb", "1b", 0.3148, 0.5, 0.9137]], "relaxed_in": "r²SCAN", "starting_structure": "a calculated one from the Open Quantum Materials Database"}, "ground_state": {"method": "r²SCAN", "program": "dft", "energy_above_hull_meV_per_atom": 8, "magnetic_order": "none"}, "run_times": {"this_property": ["r²SCAN single point with band energies, 3 runs (8 atoms, 72 k-points): from 20 s (bands at 2 k-points) to 36 s (bands at 48 k-points) on 4 vCPUs (Intel Xeon), summing to 85 s.", "r²SCAN single point with band energies, 4 runs (8 atoms, 72 k-points): from 14 s (bands at 264 k-points) to 26 s (bands at 287 k-points) on 16 vCPUs, summing to 72 s.", "BoltzTraP2, band interpolation and Boltzmann transport (8 atoms, 6 bands, 584 irreducible k-points): 32 s on 4 vCPUs (AMD EPYC).", "Together these used 27 vCPU-minutes."]}}